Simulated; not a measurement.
{"formula": "TiV2Mo", "space_group": "Immm", "property": "magnetic ground state among collinear orders", "method": {"name": "r²SCAN", "program": "dft", "known_error": "On metals of V to Ni other than oxides and halides in our tests, it told rightly whether a magnet has a net moment or is an antiferromagnet in 82 of 96, made strong magnets' net moments 14% too large on average, and gave moments to 13 of 22 that have no magnetic order. Its competing phases and elements may have used any of our builds. Put on one zero, their energies agreed within 0.13 meV per atom in nine of ten, but about one magnetic run in fifty ended in another state."}, "notes": ["The moments are spins alone, and a site's is that within a sphere whose radius is about 0.4 of its atom's shortest bond.", "Plain r²SCAN's moments in the antiferromagnetic metals that we tested were about right where the measured ones are large, but 1 to 2 μB too high where those are about 2 μB or less. Plain r²SCAN also gives moments, small or large, to many metals that have no magnetic order."], "caution": "Some of these results are doubtful; see the notes after them.", "values": {"magnetic_order": "antiferromagnetic", "kind_of_order_is_decided_in_this_method": true, "net_moment_μB_per_formula_unit": 0.0, "site_moments_μB": {"V": [0.65, -0.65]}, "list_of_orders": [{"order": "the ground state's order (spins opposed in half of the V–V pairs at 2.70 Å, none at 4.08 Å and all at 4.60 Å)", "energy_meV_per_magnetic_atom": -7.1}, {"order": "spins opposed in half of the V–V pairs at 2.70 Å, none at 4.08 Å and none at 4.60 Å", "energy_meV_per_magnetic_atom": -6.0}, {"order": "spins opposed in half of the V–V pairs at 2.70 Å, half of the Ti–V pairs at 2.77 Å, none of the V–V pairs at 4.08 Å and all at 4.60 Å (0.2 μB on Ti)", "energy_meV_per_magnetic_atom": -5.4}, {"order": "parallel spins (0.4 μB on V)", "energy_meV_per_magnetic_atom": 0}, {"order": "spins opposed in all of the V–V pairs at 2.70 Å, all at 4.08 Å and all at 4.60 Å (0.3 μB on V)", "energy_meV_per_magnetic_atom": 0.7}]}, "structure": {"cell": {"a": 3.092, "b": 4.393, "c": 8.703}, "sites": [["Ti", "2a", 0, 0, 0], ["V", "4j", 0.5, 0, 0.264], ["Mo", "2c", 0.5, 0.5, 0]], "relaxed_in": "r²SCAN", "starting_structure": "a calculated one, made by putting other elements into a structure from the Materials Project or the Crystallography Open Database and relaxing it with the learned potential PET-OMat"}, "ground_state": {"method": "r²SCAN", "program": "dft", "energy_above_hull_meV_per_atom": 36}, "notes_on_the_results": {"notes": ["By their coarse meshes of k-points, the list's energies can be several meV off.", "Another structure of this formula, one from Alexandria in space group P2_1/m, lies 7 meV per atom below the crystal.", "Spins are opposed in half of the V–V pairs at 2.70 Å and in all at 3.09 Å. DFT often gives a metal weak moments that the real one lacks, so this one's may not be real.", "This is the lowest state found from 12 collinear starts. The list's distances and energies, per V, are from rougher runs with fewer k-points, on the structure relaxed from parallel spins. With the two compared states relaxed and with the full k-points, this state lies 7.2 meV per V below parallel spins. The list leaves out further states, from −3.1 up."]}}